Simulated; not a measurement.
{"formula": "Sc6PtP2S3", "space_group": "C2/m", "property": "relaxed structure and formation energy", "method": {"name": "r²SCAN", "program": "dft", "known_error": "On compounds other than oxides and halides in our tests, it missed measured formation enthalpies by 0.06 eV per atom and volumes by 1.6% on average. Its competing phases and elements may have used any of our builds. Put on one zero, their energies agreed within 0.13 meV per atom in nine of ten, but about one magnetic run in fifty ended in another state."}, "notes": ["A learned potential took the relaxation's first steps, and DFT finished it. No distortion of lower symmetry was looked for, except any that an order of spins or orbitals brings, so the crystal may be unstable against one.", "The values with spin–orbit coupling rest on a further run, with no atom moved. All the others leave it out.", "The hull is built from a list of measured and predicted phases of these elements, in the same method. Most of those were relaxed by a learned potential and then loosely by DFT, which in a few left the potential's cell as it was.", "In our tests the cohesive energies of 22 transition metals missed by 0.4 eV per atom on average, and a compound carries its elements' errors in proportion.", "The states at the Fermi level are averaged over about 0.1 eV.", "A label such as Sc1 counts that element's sites, in the structure's order.", "Our list of phases has no other structure of this formula, so none was compared."], "structure": {"cell": {"a": 16.406, "b": 3.714, "c": 7.54, "beta": 103.86}, "sites": [["Sc", "4i", 0.1688, 0, 0.0894], ["Sc", "4i", 0.1703, 0, 0.5777], ["Sc", "4i", 0.4991, 0, 0.748], ["Pt", "2a", 0, 0, 0], ["P", "4i", 0.3339, 0, 0.6671], ["S", "2c", 0, 0, 0.5], ["S", "4i", 0.3318, 0, 0.1683]], "relaxed_in": "r²SCAN", "before_relaxation": {"source": "a calculated one from the Alexandria database", "space_group": "C2/m", "cell": {"a": 16.403, "b": 3.718, "c": 7.555, "beta": 103.8}, "sites": [["Sc", "4i", 0.1698, 0, 0.0907], ["Sc", "4i", 0.1701, 0, 0.5781], ["Sc", "4i", 0.4988, 0, 0.7446], ["Pt", "2a", 0, 0, 0], ["P", "4i", 0.3338, 0, 0.667], ["S", "2c", 0, 0, 0.5], ["S", "4i", 0.3324, 0, 0.1681]]}}, "values": {"formation_energy_eV_per_atom": -1.817, "energy_above_hull_meV_per_atom": 70, "cohesive_energy_eV_per_atom": 5.61, "band_gap_eV": 0.0, "states_at_fermi_level_per_eV_per_atom": 0.48, "unenhanced_sommerfeld_coefficient_mJ_per_K2_per_mol_of_atoms": 1.12, "density_g_per_cm3": 4.64, "volume_Å3_per_atom": 18.58, "magnetic_order": "none", "formation_energy_with_spin_orbit_eV_per_atom": -1.815, "band_gap_with_spin_orbit_eV": 0.0, "states_at_fermi_level_with_spin_orbit_per_eV_per_atom": 0.5, "dimensions_of_bonding": 3, "is_polar": false, "nearest_neighbours_Å": {"Sc–S": 2.6, "Sc–P": 2.61, "Sc–Pt": 2.65}, "neighbours": {"Sc1": "3 S (1 at 2.60 and 2 at 2.69 Å), 2 P at 2.62 Å, 1 Pt at 2.69 Å and 12 Sc at 3.68 to 3.86 Å", "Sc2": "3 P at 2.61 Å, 3 S (2 at 2.67 and 1 at 2.71 Å) and 12 Sc at 3.62 to 3.86 Å [ScP₃S₃ octahedron]", "Sc3": "1 P at 2.63 Å, 3 S (2 at 2.64 and 1 at 2.69 Å) and 2 Pt at 2.65 Å [ScPS₃, with angles of 89, 91 and 180°]", "Pt": "6 Sc (4 at 2.65 and 2 at 2.69 Å) [octahedron]", "P": "6 Sc (3 at 2.61, 2 at 2.62 and 1 at 2.63 Å)", "S1 and S2": "6 Sc at 2.60 to 2.71 Å"}, "shortest_distances_of_other_pairs_Å": {"Pt–Pt": 3.71}, "lowest_mixture_of_other_formulas": [{"formula": "Sc3PS2", "space_group": "Immm", "share_of_atoms": 0.5, "formation_energy_eV_per_atom": -2.025, "structure_is_from": "Alexandria"}, {"formula": "Sc2PS", "space_group": "R-3m", "share_of_atoms": 0.333, "formation_energy_eV_per_atom": -1.966, "structure_is_by_analogy": true}, {"formula": "ScPt", "space_group": "Cmcm", "share_of_atoms": 0.167, "formation_energy_eV_per_atom": -1.32, "structure_is_from": "OQMD"}], "energy_above_that_mixture_meV_per_atom": 70}, "notes_on_the_results": {"notes": ["Through its 2 P and 3 S, Sc1 shares edges with 8 Sc, and corners with 9 Sc (Sc–P/S–Sc 90 to 180°). Through its 3 P and 3 S, Sc2 shares edges with 12 Sc, and corners with 6 Sc (Sc–P/S–Sc 178 to 180°). Through its 1 P and 3 S, Sc3 shares edges with 5 Sc, and corners with 10 Sc (Sc–S/P–Sc 89 to 180°). That count leaves out Pt.", "The formation energy is relative to hcp Sc (ferromagnetic in r²SCAN, unlike the real metal; the moments lower that metal by about 40 meV per Sc atom), fcc Pt, black P (measured enthalpies usually start from red P or else from white P, which lies higher) and orthorhombic S₈.", "The ScPt in the mixture lies 15 meV per atom below a measured form, which is in space group Pm-3m (COD 1523662).", "No lower state came from starting with parallel or opposed spins."]}, "run_times": {"relaxation_and_ground_state": ["The learned potential PET-MAD, first guess at the structure, which DFT may not use (12 atoms): 10 s on 4 vCPUs (AMD EPYC).", "r²SCAN single point, 3 runs (12 atoms): from 9 s (160 k-points, light settings) to 14 s (36 k-points, spin-polarised) on 4 vCPUs (AMD EPYC), summing to 34 s.", "r²SCAN single point, 9 runs: from 7 s (12 atoms, 160 k-points, spin-polarised, light settings) to 32 s (24 atoms, 96 k-points, spin-polarised, light settings) on 16 vCPUs (AMD EPYC), summing to 2.2 min.", "r²SCAN relaxation (12 atoms, 200 k-points, 5 steps): 13 s on 16 vCPUs (AMD EPYC).", "r²SCAN single point with band energies (12 atoms, 240 k-points, bands at 282 k-points): 17 s on 16 vCPUs (AMD EPYC).", "r²SCAN single point with density of states (12 atoms, 96 k-points, 768-point k-mesh for the density of states): 12 s on 16 vCPUs (AMD EPYC).", "r²SCAN+SOC single point with density of states (12 atoms, 96 k-points, 768-point k-mesh for the density of states): 37 s on 16 vCPUs (AMD EPYC).", "Together these used 59 vCPU-minutes."]}}